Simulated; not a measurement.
{"material": "amorphous Al₇₃Ba₂₂B₅ oxynitride with 47% N", "nominal_atomic_percent": {"Al": 34.34, "B": 2.35, "Ba": 10.35, "N": 24.89, "O": 28.06}, "how_its_cells_were_made": "The learned potential PET-MAD-S 1.6 cooled 6 melts of about 101 atoms (starting temperature 3700 to 4400 K) at 100 to 120 K/ps, with its pressure corrected to DFT's, to 45% of their starting temperature, and then to 300 K in a few ps. VASP, in r²SCAN+rVV10 without spin, then relaxed each glass's atoms and volume at 0 K. Springs kept the hot anions from pairing. So fast a quench leaves more disorder than a real glass has, and the composition may really crystallise or unmix.", "caution": "Some of these results are doubtful; see the notes after them.", "cell": "Number 3 of 6. One cell's values scatter about the glass's.", "atoms_in_the_cell": {"Al": 35, "B": 2, "Ba": 10, "N": 25, "O": 28}, "structure": {"method": "A learned potential's quench, last relaxed in r²SCAN+rVV10 by our DFT code.", "cubic_cell_side_angstrom": 11.319, "positions_angstrom": {"Al": [[7.57, 7.5, 10.93], [1.93, 4.39, 5.21], [8.3, 4.41, 6.29], [2.77, 3.11, 0.29], [9.64, 6.72, 1.43], [5.38, 0.03, 3.65], [3.82, 4.54, 3.36], [6.2, 10.13, 10.42], [6.68, 5.35, 1.55], [1.32, 4.06, 2.26], [10.84, 5.61, 6.62], [9.1, 9.59, 11.25], [10.71, 8.42, 3.98], [3.7, 9.78, 1.51], [6.37, 5.54, 4.58], [9.15, 9.91, 6.36], [7.91, 7.96, 8.57], [4.32, 1.86, 2.35], [11.18, 5.31, 10.32], [9.42, 5.49, 3.72], [7.52, 0.59, 1.25], [2.25, 0.5, 1.08], [10.49, 1.86, 2.12], [0.25, 8.58, 6.43], [6.34, 3.37, 7.53], [8.78, 5.05, 8.91], [4.58, 5.42, 6.62], [8.73, 3.8, 0.63], [0.21, 10.4, 1.28], [1.96, 6.37, 7.87], [8.56, 7.22, 5.97], [8.7, 11.26, 4.21], [5.07, 2.84, 5.41], [10.82, 2.98, 4.48], [4.58, 0.55, 10.9]], "B": [[2.12, 4.98, 10.56], [6.2, 2.84, 0.48]], "Ba": [[1.56, 0.24, 4.3], [3.38, 8.07, 5.08], [6.02, 10.76, 7.02], [7.55, 2.79, 3.45], [4.8, 6.42, 9.87], [9.5, 1.12, 9.89], [1.63, 7.24, 1.76], [0.41, 8.68, 9.72], [6.56, 8.43, 2.95], [2.96, 2.94, 8.16]], "N": [[7.72, 10.74, 11.21], [3.79, 4.15, 5.41], [5.72, 1.65, 0.89], [1.65, 5.99, 9.7], [2.08, 5.26, 3.51], [3.15, 3.23, 2.08], [2.95, 1.43, 10.95], [6.63, 3.94, 5.71], [7.93, 8.67, 6.93], [5.58, 5.02, 2.99], [10.61, 10.48, 11.08], [0.63, 0.79, 1.87], [3.67, 0.13, 2.41], [10.42, 7.28, 5.81], [4.74, 10.09, 0.12], [8.89, 1.98, 1.12], [7.97, 6.38, 4.45], [5.16, 1.82, 3.98], [7.25, 11.31, 3.02], [1.28, 5.15, 6.72], [1.25, 4.34, 0.25], [10.97, 3.53, 2.74], [6.81, 3.98, 0.24], [8.59, 5.21, 1.89], [9.85, 4.32, 5.32]], "O": [[3.66, 6.56, 7.55], [7.72, 6.32, 9.58], [1.49, 8.04, 7.5], [10.7, 9.93, 7.17], [1.97, 9.99, 0.85], [11.15, 9.16, 2.42], [9.42, 9.63, 4.52], [8.32, 0.11, 5.95], [8.05, 3.56, 8.03], [3.81, 8.37, 2.5], [10.77, 6.63, 0.11], [5.19, 4.53, 8.08], [8.61, 8.13, 0.99], [5.26, 2.04, 7.03], [1.1, 2.73, 5.17], [9.01, 8.47, 9.84], [5.61, 0.25, 9.46], [5.05, 10.09, 4.77], [9.58, 4.24, 10.44], [3.39, 4.32, 10.43], [0.91, 9.02, 4.85], [6.52, 8.53, 9.65], [8.4, 5.9, 7.21], [10.44, 6.83, 3.04], [10.5, 5.48, 8.53], [5.38, 6.56, 5.56], [6.34, 6.84, 0.68], [9.91, 1.33, 3.92]]}}, "density": {"method": "The volume that VASP's r²SCAN+rVV10 gave after the learned potential's quench.", "known_error": "It was 4% from the measured density (root mean square) in 45 oxide glasses and dense films.", "g_per_cm3": 3.59}, "thermal_conductivity": {"method": "Calculated by the harmonic theory of Allen and Feldman, in r²SCAN+rVV10 without spin, by our plane-wave PAW DFT code. That relaxed the cell's atoms again at its volume, to 0.003 eV/Å, and found its force constants by perturbation theory, at 500 eV and Γ. They were interpolated to 4×4×4 wavevectors, with the long-ranged forces of the Born charges. A mode's diffusivity sums its couplings to the others by the heat flux, and we gave that sum's delta function a Gaussian's standard deviation of 1.4 meV, which is four spacings of the lower half of the modes. The modes have Bose–Einstein statistics, and the structure is frozen at every temperature. Anharmonicity, the long free paths of sound waves, any electrons' heat and a film's interfaces are left out.", "known_error": "It usually reads low, and it failed its check on films. For about 55 bulk oxide glasses at room temperature, it gave a median 0.8 of the measured value, and 0.65 to 1.1 for eight in ten. About a quarter of those were measured as diffusivities, which we multiplied by our own heat capacities. For 19 oxide and nitride films the median was 0.8 too, but that range was 0.5 to 1.6, and it predicted the changes between one laboratory's films no better than assuming none. In–Zn and In–Ga–Zn oxides read 0.45 to 0.75, and no oxide of Hf or Zr could be checked. Other temperatures are nearly unchecked, and the cold values can be much lower still, as Si₃N₄'s was at 100 K.", "at_300_k_w_per_m_k": 0.74, "along_x_y_and_z_at_300_k_w_per_m_k": [0.848, 0.653, 0.72], "by_temperature_w_per_m_k": {"100 K": 0.316, "150 K": 0.473, "200 K": 0.591, "250 K": 0.677, "300 K": 0.74, "400 K": 0.821, "500 K": 0.867, "600 K": 0.895}}, "dielectric_response": {"method": "Perturbation theory in r²SCAN+rVV10 by our DFT code, on a shifted 2×2×2 mesh, with the ions' part from the harmonic modes at Γ. One soft mode can dominate that part in a cell.", "known_error": "These weren't themselves checked against measurements. In 356 oxide cells both constants were a median 2% above those of a method in VASP, whose static constant erred by about 25% against measured oxides. That one was 1.6 to 1.8 times too high for five of nine films with much La or Zr, and only 0.4 to 0.6 of the four highest measured constants, those of Nb₂O₅, SrTa₂O₆, LaLuO₃ and a bismuth borate.", "electronic_dielectric_constant": 3.44, "static_dielectric_constant": 10.4, "mean_born_charges_e": {"Al": 2.46, "B": 1.41, "Ba": 2.65, "N": -2.33, "O": -2.04}}, "notes_on_the_results": {"caution": ["In this cell, as last relaxed in r²SCAN+rVV10 by our DFT code, boron has only two neighbours within 2 Å at 1 of 2 sites. The learned potential's fast quench often leaves such atoms, which a real glass needn't have. In r²SCAN+rVV10, cells with them typically have a harmonic mode at 1,800 to 2,100 cm⁻¹, which cells without them lack."]}, "run_times": ["r²SCAN+rVV10 relaxation, perturbation theory with a field and Allen–Feldman sums in our DFT code (100 atoms): 375 s on 16 vCPUs (AMD EPYC)."]}